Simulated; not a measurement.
{"formula": "NiPt", "space_group": "P4/mmm", "property": "dilute substitutional solute", "of": {"solute": "Pd"}, "method": {"name": "r²SCAN supercell, relaxed in a fixed cell and corrected for its strain", "program": "dft", "known_error": "In pure non-magnetic metals, plain r²SCAN missed 22 measured heats of solution by 0.13 eV on average and up to 0.5, 32 changes of volume by 0.6 Å³ and up to 3.8, with transition metals' the worst, and 18 bindings with a vacancy by 0.07 eV and up to 0.2, and all three heats at saturation were 0.3 to 0.7 eV too high; no compound was checked; no magnet was checked in this functional."}, "notes": ["Those differ slightly, which adds to the error of any difference between the runs, and can by itself fail a check.", "One atom of Pd took the place of one of Pt or Ni in a ferromagnetic supercell of 64 atoms that repeats every 10.5 Å, and the atoms were relaxed in the fixed cell. Each of two unlike sites was calculated.", "No site between the atoms was calculated. Each relaxation kept its starting symmetry, so a lower form with less would have been missed. Zero-point motion and the entropy of vibrations are left out.", "The values leave out spin–orbit coupling.", "The remaining notes are on the crystal's structure and ground state.", "r²SCAN can give a metal moments that are too large, or that the real one lacks, and can choose the wrong order."], "caution": "The crystal's structure or ground state is in some doubt; see the notes after the results.", "structure": {"cell": {"a": 2.71, "c": 3.572}, "sites": [["Ni", "1a", 0, 0, 0], ["Pt", "1d", 0.5, 0.5, 0.5]], "relaxed_in": "r²SCAN", "starting_structure": "a calculated one from the Materials Project"}, "values": {"replaces": "Pt", "heat_of_solution_from_its_element_eV": 0.06, "chemical_potential_of_the_replaced_atom_for_that_heat_from_its_element_eV": -0.22, "heat_of_solution_at_saturation_eV": 0.07, "change_of_volume_Å3_per_solute_atom": 0.0, "solute_moment_μB": 0.3}, "ground_state": {"method": "r²SCAN", "program": "dft", "energy_above_hull_meV_per_atom": 0, "magnetic_order": "ferromagnetic"}, "notes_on_the_results": {"notes": ["Its heat of solution on Pt is 0.06 eV, counted from fcc Pd (space group Fm-3m, ferromagnetic in r²SCAN, unlike the real metal; the moments lower it by about 10 meV per atom). That is for the growth of the host that favours the solute most, with a chemical potential, counted from the element at 0 K, of −0.22 eV for Pt, in equilibrium with solid Ni₃Pt from the Materials Project. It would be 0.15 eV on Ni, in the growth that favours each. So those differences aren't site preferences. In a growth in which the host is poorest in Pt, the Pd prefers the site of Pt to that of Ni by 0.21 eV. In a growth in which the host is poorest in Ni, the Pd prefers the site of Ni to that of Pt by 0.02 eV. At saturation the heat on Pt is 0.07 eV, with chemical potentials, counted from the elements at 0 K, of −0.01 eV for Pd and −0.22 eV for Pt, in equilibrium with solid NiPd₂Pt (structure by analogy) and solid Ni₃Pt from the Materials Project. That heat depends on how stable solid NiPd₂Pt really is, for which only a predicted structure was used. The higher that is, the less dissolves.", "Relaxing moves the nearest atoms: 8 Ni by 0.01 Å outwards on average; 4 Pt by 0.01 Å outwards on average. By the cell's stress and the host's bulk modulus, each atom of Pd would hardly change the crystal's volume, by 0.0 Å³. The Pd has a moment of 0.30 μB, along the host's. It changes the crystal's net moment by +0.07 μB.", "The remaining notes are on the crystal's structure and ground state.", "Learned potentials relaxed some other structures of this formula and put them higher, and DFT didn't calculate them, so one may still be lower."]}, "run_times": {"this_property": ["Choice of a supercell: 3 s on 16 vCPUs (Intel Xeon).", "r²SCAN single point, 3 runs (2 atoms, 6,144 k-points, spin-polarised): 10 to 19 s each on 4 vCPUs (AMD EPYC), summing to 46 s.", "r²SCAN single point, 6 runs (64 atoms, spin-polarised): from 69 s (3×3×3 k-mesh) to 6.6 min (192 k-points) on 16 vCPUs (AMD EPYC), summing to 22 min.", "r²SCAN relaxation in a fixed cell, 4 runs (64 atoms, 3×3×3 k-mesh, spin-polarised): from 93 s (4 steps) to 4.2 min (9 steps) on 16 vCPUs (AMD EPYC), summing to 10 min.", "r²SCAN single point (64 atoms, 3×3×3 k-mesh, spin-polarised): 6.9 min on 16 vCPUs (AMD EPYC).", "Together these used 10 vCPU-hours.", "Its runs, timed or not, include those on the perfect crystal, but not any shared ones behind its elements' energies and its competing phases."]}}